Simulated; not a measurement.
{"film": "amorphous In–Ga oxide (In:Ga = 2:1)", "defect": "an oxygen vacancy", "method": "Plane-wave PAW DFT in VASP 6.6.1, with the potentials In_d, Ga_d_GW, Zn, O and H, at 450 eV, in a periodic amorphous cell of about 72 metal atoms, made self-consistent at the one k-point (¼, ¼, ¼). Each run begins with a rough one in PBEsol, which in a charged cell gives a BRMIX warning, as it starts from neutral atoms. Every run is a single point at a structure that r²SCAN relaxed in our DFT code, in a cell that a learned potential had quenched. A defect's structure is a minimum from a search about one site. It needn't be the lowest there, nor its charge the stable one. The cell has one defect for about 100 O, and a uniform background cancels any charge. Its O are matched to the perfect film's by the least movement, which also names any vacant site, and a distance from the defect is from the nearest of that site and its H. r²SCAN and LAK are meta-GGAs, and HSE06 is a screened hybrid. A quadrupole coupling, as NMR sees it, is C_Q = eQV_zz/h, where V_zz is the largest principal value in size of the electric field gradient at the nucleus, with the atoms at rest and no spin. η is that tensor's asymmetry, from 0 to 1, and near 1 the sign of C_Q means little. Q is 2.85783 for ²H, −25.58 for ¹⁷O, 772 for ¹¹⁵In, 107 for ⁷¹Ga and 122 for ⁶⁷Zn, in mb (Pyykkö, Mol. Phys. 116, 1328, 2018), the last good to 8%. The cores are frozen, so their polarisation is left out. The atoms described are any H, any hydroxyl's O, the nearest metal to any H on metal and, where electrons are trapped, the nearby metal or pair of metals whose spheres gain most s electrons in r²SCAN. Beside an H, those must also match the metals that hold the electrons in our DFT code. If that leaves no O or no metal, the most changed one is added, which is that within 4 Å whose 1s level the defect moves most, up or down. In, Ga and Zn count as bonded to O within 2.65, 2.35 and 2.5 Å, and to H within 2.45, 2.2 and 2.25, and H to O within 1.3.", "film's_making": "The film is modelled by 8 cubic, periodic and stoichiometric cells of 180 atoms, with no surface and no hydrogen of their own. A learned potential cooled each from a melt, at 10 K/ps from 1,900 to 700 K, at no pressure. r²SCAN relaxed the cells to zero pressure, though a cube keeps a shear stress of about 1 GPa, and aged them: it put a vacancy (neutral, and +2) or a proton at each O, or a hydride beside each metal atom, relaxed, undid that and relaxed again, and kept any form that was over 0.04 eV lower with no O–O or metal–metal bond. A wider search can still find lower ones. A sputtered or ALD film isn't made so, and its structure may differ.", "known_errors": "Against PySCF's r²SCAN with all electrons in 11 small molecules, the gradients at In, Ga and Zn were on average 10 to 12% too small with the usual potentials, and 2 to 4% with semicore ones, which free the next s and p shells. With either they were about 4% too small at O, and 3% too large at H. In four cells of amorphous InGaZnO₄, semicore potentials raised In's by 10%, Ga's by 9% and Zn's by 4%. No value here is corrected for that. In five defects' cells with the usual potentials, a cutoff of 600 eV or four k-points moved an element's in r²SCAN by under 1% on average. No larger cell was tried, and no second code has repeated a film.", "lab_check": "Against seven measured couplings of Zn, Ga and O in crystalline oxides and hydroxides, r²SCAN's median miss was 20%, which misses our bar of 15%, LAK's 20% and HSE06's 18%. r²SCAN's were 20 to 26% too small at three Ga, 43% at the one Zn, and up to 17% too large at three O. With semicore potentials, which we tried afterwards, its median miss was 18%. We found none at In or H, or in a film.", "series": "Quadrupole couplings: oxygen vacancies in amorphous In–Ga oxide (In:Ga = 2:1)", "cell": {"name": "cell 7, site 137", "atoms_with_no_defect": "In48 Ga24 O108", "side_Å": 13.21, "film's_density_g/cm³": 6.44}, "charge": "0", "metals_about_the_vacant_site_in_the_perfect_film": "In4", "atoms_within_4_Å_of_the_defect_or_described_below,_by_their_numbers_in_this_cell,_xyz_in_Å": "the vacant site: 0.00 0.00 0.00; In 11: -1.34 0.94 0.44; In 24: 0.57 -1.02 -1.53; In 27: 1.57 1.68 -0.19; O 123: 1.87 0.25 1.35; In 16: 0.73 -1.60 1.68; O 139: -0.07 2.61 0.72; O 93: 0.64 -2.68 -0.19; O 156: -1.97 -1.96 0.19; O 136: -2.47 0.36 -1.46; O 149: 2.59 0.22 -1.47; O 111: -2.18 -0.08 2.16; O 74: -1.40 -1.90 -2.47; O 100: 0.40 0.02 -3.41; Ga 51: -2.86 -1.49 -1.31; O 126: 1.47 2.63 -2.17; In 20: -1.58 0.55 -3.35; O 178: -0.72 -2.88 2.39; O 112: 0.84 -0.80 3.69; O 151: -3.26 2.04 0.81; O 119: 2.68 -2.29 1.77; O 81: -0.35 1.88 3.45; Ga 68: 3.52 -0.63 1.74", "about_this_form": ["In r²SCAN this form's highest filled level lies over the conduction edge or within 0.3 eV of it, so in a larger cell the band may take its electrons."], "nuclei": [{"nucleus": "¹⁷O of atom 123", "is": "the most changed O within 4 Å", "neighbours_(and_how_many_O_each_metal_has)": "Ga at 1.91 Å (4 O), In at 2.12 Å (5 O), In at 2.21 Å (5 O), In at 2.31 Å (6 O)", "from_the_defect_Å": 2.32, "in_the_perfect_film": "Ga at 1.85 Å (4 O), In at 2.07 Å (6 O), In at 2.18 Å (6 O), In at 2.39 Å (6 O)", "moved_from_there_Å": 0.31, "in_the_perfect_film_in_r²SCAN": {"C_Q_MHz": 2.38, "η": 0.52}, "C_Q_MHz": {"r²SCAN": 2.53, "LAK": 2.43, "HSE06": 2.59}, "η": {"r²SCAN": 0.26, "LAK": 0.26, "HSE06": 0.33}}, {"nucleus": "¹¹⁵In of atom 11", "is": "a metal with a share of the trapped electrons", "neighbours": "O at 2.12, 2.16, 2.24 and 2.29 Å; nearest metal In at 3.07 Å", "from_the_defect_Å": 1.69, "in_the_perfect_film": "O at 2.09, 2.12, 2.13, 2.18 and 2.21 Å; nearest metal Ga at 3.02 Å", "moved_from_there_Å": 0.74, "s_electrons_gained_in_r²SCAN": 0.09, "in_the_perfect_film_in_r²SCAN": {"C_Q_MHz": -205, "η": 0.98}, "C_Q_MHz": {"r²SCAN": 168, "LAK": 173, "HSE06": 183}, "η": {"r²SCAN": 0.78, "LAK": 0.71, "HSE06": 0.7}}, {"nucleus": "¹¹⁵In of atom 24", "is": "a metal with a share of the trapped electrons", "neighbours": "O at 2.13, 2.16, 2.19, 2.35 and 2.37 Å; nearest metal In at 3.14 Å", "from_the_defect_Å": 1.92, "in_the_perfect_film": "O at 2.10, 2.11, 2.15, 2.22, 2.25 and 2.35 Å; nearest metal In at 3.07 Å", "moved_from_there_Å": 0.25, "s_electrons_gained_in_r²SCAN": 0.07, "in_the_perfect_film_in_r²SCAN": {"C_Q_MHz": -226, "η": 0.68}, "C_Q_MHz": {"r²SCAN": 219, "LAK": 228, "HSE06": 234}, "η": {"r²SCAN": 0.63, "LAK": 0.48, "HSE06": 0.57}}], "other_atoms_within_4_Å": {"columns": "the atom (and its neighbours), its distance from the defect in Å, C_Q in MHz in the perfect film in r²SCAN, the same here in r²SCAN, LAK and HSE06, and η here in r²SCAN", "rows": ["In 27 (5 O, was 6 O) 2.31 143 185 180 194 0.21", "In 16 (5 O, was 6 O) 2.44 92 251 246 261 0.52", "O 139 (In2Ga) 2.71 4.64 5.22 4.76 5.41 0.49", "O 93 (In4) 2.76 2.82 -3.36 -3.17 -3.37 0.93", "O 156 (In2Ga) 2.79 4.80 3.41 3.26 3.64 0.34", "O 136 (In3Ga, was In2Ga) 2.89 4.26 2.57 2.58 2.66 0.17", "O 149 (In3Ga) 2.99 3.48 3.63 3.41 3.78 0.60", "O 111 (In2Ga2) 3.07 1.93 2.29 2.18 2.34 0.25", "O 74 (In2Ga2) 3.41 3.58 3.39 3.18 3.53 0.96", "O 100 (In3) 3.43 3.66 2.67 2.43 2.76 0.81", "Ga 51 (4 O) 3.48 22.5 -19.1 -19.2 -19.8 0.95", "O 126 (In3Ga) 3.71 3.35 3.34 3.15 3.52 0.32", "In 20 (5 O, was 4 O) 3.74 -151 165 164 174 0.57", "O 178 (In4, was In3) 3.81 4.38 3.61 3.32 3.80 0.51", "O 112 (In2Ga) 3.87 5.56 5.56 5.19 5.76 0.46", "O 151 (In3Ga) 3.93 1.97 -2.31 -2.12 -2.48 0.50", "O 119 (In2Ga) 3.94 5.21 4.87 4.54 5.09 0.72", "O 81 (InGa2, was In2Ga) 3.95 -3.39 4.43 4.24 4.58 0.94", "Ga 68 (4 O) 3.98 -20.1 -22.0 -21.9 -22.8 0.97"]}, "run_times": ["r²SCAN ground state, with core levels and field gradients, in VASP, 2 runs (179 to 180 atoms): 698 to 745 s each on 16 vCPUs (AMD EPYC).", "LAK ground state, with core levels and field gradients, in VASP (179 atoms): 876 s on 16 vCPUs (AMD EPYC).", "HSE06 ground state, with core levels and field gradients, in VASP (179 atoms): 3,156 s on 16 vCPUs (Intel Xeon)."]}